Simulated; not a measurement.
{"material": "amorphous Si₈₄B₁₆ oxynitride with 74% N", "nominal_atomic_percent": {"B": 6.66, "N": 43.19, "O": 15.17, "Si": 34.98}, "how_its_cells_were_made": "The learned potential PET-MAD-S 1.6 cooled 6 melts of about 102 atoms (starting temperature 4000 to 4300 K) at 110 to 120 K/ps, with its pressure corrected to DFT's, to 45% of their starting temperature, and then to 300 K in a few ps. VASP, in r²SCAN+rVV10 without spin, then relaxed each glass's atoms and volume at 0 K. Springs kept the hot anions from pairing. So fast a quench leaves more disorder than a real glass has, and the composition may really crystallise or unmix.", "caution": "Some of these results are doubtful; see the notes after them.", "cells": 6, "density": {"method": "The volume that VASP's r²SCAN+rVV10 gave after the learned potential's quench.", "known_error": "It was 4% from the measured density (root mean square) in 45 oxide glasses and dense films.", "g_per_cm3": 2.79}, "thermal_conductivity": {"method": "Calculated by the harmonic theory of Allen and Feldman, in r²SCAN+rVV10 without spin, by our plane-wave PAW DFT code. That relaxed each cell's atoms again at its volume, to 0.003 eV/Å, and found its force constants by perturbation theory, at 500 eV and Γ. They were interpolated to 4×4×4 wavevectors, with the long-ranged forces of the Born charges. A mode's diffusivity sums its couplings to the others by the heat flux, and we gave that sum's delta function a Gaussian's standard deviation of 1.8 to 1.9 meV, which is four spacings of the lower half of the modes. The modes have Bose–Einstein statistics, and the structure is frozen at every temperature. Anharmonicity, the long free paths of sound waves, any electrons' heat and a film's interfaces are left out.", "known_error": "It usually reads low, and it failed its check on films. For about 55 bulk oxide glasses at room temperature, it gave a median 0.8 of the measured value, and 0.65 to 1.1 for eight in ten. About a quarter of those were measured as diffusivities, which we multiplied by our own heat capacities. For 19 oxide and nitride films the median was 0.8 too, but that range was 0.5 to 1.6, and it predicted the changes between one laboratory's films no better than assuming none. In–Zn and In–Ga–Zn oxides read 0.45 to 0.75, and no oxide of Hf or Zr could be checked. Other temperatures are nearly unchecked, and the cold values can be much lower still, as Si₃N₄'s was at 100 K.", "numerical_tests": "In tests on three to fourteen oxide cells each, other k-points, a higher cutoff or HSE06 moved the value at 300 K by under 2%. Twice the atoms moved Al₂O₃'s by 2%, and SiO₂'s by −1 ± 8%. VASP's force constants, with our own sum, agreed within 3% in two cells.", "cautions": ["Some of these results are doubtful; see the notes after them."], "at_300_k_w_per_m_k": 1.23, "its_standard_error_over_the_cells": 0.04, "by_cell_at_300_k_w_per_m_k": {"1": 1.16, "2": 1.25, "3": 1.38, "4": 1.18, "5": 1.11, "6": 1.29}, "thermal_diffusivity_at_300_k_mm2_per_s": 0.618, "by_temperature_w_per_m_k": {"100 K": 0.454, "150 K": 0.728, "200 K": 0.942, "250 K": 1.1, "300 K": 1.23, "400 K": 1.4, "500 K": 1.5, "600 K": 1.57}, "notes_on_the_results": {"cautions": ["In every cell, halving or doubling the Gaussian changes the value at 100 K by 10 to 18%."]}}, "minimum_thermal_conductivity": {"method": "Cahill and Pohl's formula, for comparison, with the speeds of sound from Voigt's averages of VASP's r²SCAN+rVV10 elastic constants. For those a learned potential proposed how the ions follow a strain.", "known_error": "For about 75 oxides and nitrides, the value at 300 K was a median 1.0 times the measured one, and 0.7 to 1.6 for eight in ten. Such cells' Young's moduli average about a fifth under the measured ones, so the speeds are probably a tenth low.", "longitudinal_and_transverse_speeds_km_per_s": [9.07, 5.2], "at_300_k_w_per_m_k": 1.5, "at_high_temperature_w_per_m_k": 2.2}, "thermodynamics": {"method": "Our harmonic sums over the same r²SCAN+rVV10 modes of our DFT code, at constant volume.", "known_error": "They weren't checked against measurements. They leave out anharmonicity, expansion, the glass transition and the configurational entropy.", "heat_capacity_j_per_g_k": {"100 K": 0.18, "150 K": 0.333, "200 K": 0.476, "250 K": 0.602, "300 K": 0.711, "400 K": 0.879, "500 K": 0.992, "600 K": 1.07}, "vibrational_entropy_at_300_k_j_per_k_and_mole_of_atoms": 10.3, "zero_point_energy_mev_per_atom": 114.0}, "vibrations": {"method": "Our sums over the same harmonic r²SCAN+rVV10 modes and Allen–Feldman diffusivities of our DFT code, with the cells pooled. A participation ratio is 1 where all atoms share a mode's energy equally.", "known_error": "They weren't checked against measurements. In four cells of various glasses, VASP's wavenumbers agreed within about 5 cm⁻¹ (root mean square). So small a cell describes the lowest band poorly, and overstates a localised mode's participation ratio.", "columns": ["per cent of the modes", "their mean diffusivity in mm²/s", "per cent of the conductivity at 300 K", "their mean participation ratio at Γ", "per cent of the infrared intensity at Γ, by the Born charges of every cell"], "by_wavenumber_per_cm": {"0 to 100": [1.2, 2.144, 7.8, 0.28, 0.0], "100 to 200": [7.8, 0.908, 20.3, 0.45, 0.4], "200 to 300": [11.1, 0.746, 21.9, 0.45, 1.1], "300 to 400": [12.5, 0.67, 19.9, 0.47, 2.6], "400 to 500": [11.3, 0.546, 12.8, 0.47, 5.3], "500 to 600": [8.0, 0.458, 6.3, 0.43, 4.6], "600 to 700": [8.6, 0.376, 4.6, 0.37, 5.3], "700 to 800": [8.7, 0.255, 2.5, 0.33, 10.5], "800 to 900": [8.2, 0.218, 1.6, 0.26, 21.7], "900 to 1000": [7.6, 0.226, 1.1, 0.2, 17.4], "1000 to 1100": [6.2, 0.237, 0.7, 0.17, 12.7], "1100 to 1200": [4.6, 0.214, 0.4, 0.13, 7.5], "1200 to 1300": [2.3, 0.159, 0.1, 0.08, 4.6], "1300 to 1400": [1.1, 0.108, 0.0, 0.05, 3.1], "1400 to 1500": [0.7, 0.076, 0.0, 0.04, 2.4], "1500 to 1600": [0.1, 0.06, 0.0, 0.02, 0.2], "1800 to 1900": [0.1, 0.045, 0.0, 0.02, 0.4]}}, "dielectric_response": {"method": "Perturbation theory in r²SCAN+rVV10 by our DFT code, on a shifted 2×2×2 mesh, with the ions' part from the harmonic modes at Γ. One soft mode can dominate that part in a cell, so these are medians over every cell.", "known_error": "These weren't themselves checked against measurements. In 356 oxide cells both constants were a median 2% above those of a method in VASP, whose static constant erred by about 25% against measured oxides. That one was 1.6 to 1.8 times too high for five of nine films with much La or Zr, and only 0.4 to 0.6 of the four highest measured constants, those of Nb₂O₅, SrTa₂O₆, LaLuO₃ and a bismuth borate.", "electronic_dielectric_constant": 3.61, "static_dielectric_constant": 7.1, "mean_born_charges_e": {"B": 2.15, "N": -2.29, "O": -1.96, "Si": 3.28}}, "notes_on_the_results": {"caution": ["In these cells, as last relaxed in r²SCAN+rVV10 by our DFT code, boron has only two neighbours within 2 Å at 1 of 41 sites. The learned potential's fast quench often leaves such atoms, which a real glass needn't have. In r²SCAN+rVV10, cells with them typically have a harmonic mode at 1,800 to 2,100 cm⁻¹, which cells without them lack."]}, "run_times": ["r²SCAN+rVV10 relaxation, perturbation theory with a field and Allen–Feldman sums in our DFT code, 6 runs (101 to 103 atoms): 327 to 382 s each on 16 vCPUs (AMD EPYC)."]}